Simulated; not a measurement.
{"formula": "Sr2Cu3O4Cl2", "space_group": "I4/mmm", "property": "band gap", "method": {"name": "HSE06, without phonons or spin–orbit coupling", "program": "dft", "known_error": "In our tests on nine magnetic oxides of copper, HSE06's gap was always wider than the measured one, by 1.4 eV on average."}, "notes": ["The least direct gap is taken within one spin.", "Coordinates of k are in the reciprocal axes of the conventional cell.", "The remaining notes are on the crystal's structure and ground state.", "r²SCAN can choose the wrong magnetic order, or give one to a crystal that really has none."], "caution": "The crystal's structure or ground state is in some doubt; see the notes after the results.", "values": {"band_gap_eV": 2.47, "gap_type": "indirect", "valence_top_at": "zone-boundary point k = (0, 0, 1)", "conduction_bottom_at": "zone-boundary point k = (0.5, 0.5, 0.5)", "least_direct_gap_eV": 3.59, "least_direct_gap_at": "zone-boundary point k = (0.5, 0, 0.5)", "sizes_of_the_largest_moments_within_atomic_spheres_μB": {"Cu": 0.72}}, "measured": ["Measured: ordered moment 0.4 μB (single crystal, for Cu, 10 K, neutron diffraction).", "Measured: ordered moment 0.8 μB (single crystal, for Cu, 10 K, neutron diffraction)."], "structure": {"cell": {"a": 5.442, "c": 12.76}, "sites": [["Sr", "4e", 0, 0, 0.3622], ["Cu", "2a", 0, 0, 0], ["Cu", "4c", 0, 0.5, 0], ["O", "8h", 0.2515, 0.2515, 0], ["Cl", "4d", 0, 0.5, 0.25]], "relaxed_in": "r²SCAN", "starting_structure": "a measured one from the Crystallography Open Database"}, "ground_state": {"method": "r²SCAN", "program": "dft", "energy_above_hull_meV_per_atom": 23, "band_gap_eV": 0.18, "magnetic_order": "ferrimagnetic", "kind_of_order_is_decided_in_this_method": false}, "notes_on_the_results": {"notes": ["Both edges belong to the majority spin.", "The remaining notes are on the crystal's structure and ground state.", "The magnetic order is undecided, since the lowest states are too close to rank with confidence."]}, "run_times": {"this_property": ["HSE06 single point with band energies (11 atoms, 48 k-points, bands at 2 k-points, spin-polarised): 41 s on 16 vCPUs (AMD EPYC)."]}}